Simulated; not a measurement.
{"formula": "Ca2Nb2O7", "space_group": "P2_1", "property": "elastic stiffness", "method": {"name": "r²SCAN, from the stresses under strains of about 1% with the atoms relaxed, at 0 K", "program": "dft", "known_error": "In our tests of r²SCAN on semiconductors and insulators without moments, the bulk modulus was typically 6% from the measured one (167 crystals), and the shear modulus 4%, mostly too high (57)."}, "notes": ["The constants are the independent ones, in Voigt's notation, with x along a and y in the plane of a and b.", "The first three moduli are a polycrystal's, as Hill's means of Reuss's and Voigt's bounds, and they give the sound speeds and the Debye temperature. The hydrostatic bulk modulus is a single crystal's, in the limit of zero pressure. The minimum conductivity is Cahill's estimate of what vibrations alone would carry in the same solid fully disordered, at high temperature, and isn't the crystal's.", "An elastically stable crystal can still have unstable vibrations.", "The remaining notes are on the crystal's structure and ground state.", "In a wide-gap oxide of Ti, V, Nb, Ta, Mo or W, the gap in r²SCAN is typically 0 to 15% below the measured edge of absorption, by our tests."], "values": {"bulk_modulus_GPa": 124, "shear_modulus_GPa": 67.8, "young_modulus_GPa": 172, "poisson_ratio": 0.27, "elastically_stable": true, "elastic_constants_GPa": {"C11": 299, "C12": 86.1, "C13": 66.3, "C22": 219, "C23": 72.0, "C33": 178, "C44": 41.1, "C55": 66.3, "C66": 91.4, "C15": -0.1, "C25": -1.4, "C35": -0.2, "C46": -0.2}, "density_g_per_cm3": 4.49, "hydrostatic_bulk_modulus_GPa": 121, "bulk_modulus_bounds_GPa": [121, 127], "shear_modulus_bounds_GPa": [64.5, 71.2], "universal_anisotropy_index": 0.56, "bulk_over_shear_modulus": 1.83, "young_moduli_along_x_y_z_GPa": [256, 177, 148], "linear_compressibilities_along_x_y_z_per_TPa": [1.72, 2.6, 3.93], "longitudinal_sound_speed_km_per_s": 6.92, "transverse_sound_speed_km_per_s": 3.89, "mean_sound_speed_km_per_s": 4.33, "debye_temperature_K": 552, "minimum_lattice_thermal_conductivity_W_per_m_K": 1.5}, "measured": ["Measured: density 4.39 g/cm³."], "structure": {"cell": {"a": 7.677, "b": 5.484, "c": 13.432, "beta": 98.31}, "sites": [["Ca", "2a", 0.1398, 0, 0.0661], ["Ca", "2a", 0.2299, 0.4196, 0.4143], ["Ca", "2a", 0.2829, 0.9035, 0.6233], ["Ca", "2a", 0.3582, 0.4278, 0.8982], ["Nb", "2a", 0.0323, 0.4177, 0.616], ["Nb", "2a", 0.0784, 0.9368, 0.823], ["Nb", "2a", 0.4119, 0.4411, 0.1742], ["Nb", "2a", 0.474, 0.9172, 0.382], ["O", "2a", 0.0163, 0.0981, 0.6807], ["O", "2a", 0.05, 0.6867, 0.52], ["O", "2a", 0.0731, 0.206, 0.9047], ["O", "2a", 0.1171, 0.6111, 0.7244], ["O", "2a", 0.1358, 0.716, 0.9269], ["O", "2a", 0.1729, 0.3327, 0.1942], ["O", "2a", 0.2225, 0.9837, 0.3899], ["O", "2a", 0.2716, 0.3152, 0.5873], ["O", "2a", 0.3269, 0.0068, 0.8022], ["O", "2a", 0.3664, 0.7328, 0.1148], ["O", "2a", 0.4128, 0.2373, 0.0618], ["O", "2a", 0.4276, 0.5948, 0.3215], ["O", "2a", 0.4608, 0.685, 0.5213], ["O", "2a", 0.4963, 0.6081, 0.7274]], "relaxed_in": "r²SCAN", "starting_structure": "a calculated one from the Materials Project"}, "ground_state": {"method": "r²SCAN", "program": "dft", "energy_above_hull_meV_per_atom": 0, "magnetic_order": "none"}, "run_times": {"this_property": ["r²SCAN relaxation in a fixed cell for the elastic constants, 9 runs (44 atoms, 36 k-points): from 1.8 min (8 steps) to 4.9 min (7 steps) on 16 vCPUs, summing to 26 min."]}}